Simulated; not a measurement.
{"material": "amorphous B₀.₈Sc₀.₂O₁.₅ on 4H-SiC", "family": "amorphous insulators on GaN and silicon carbide", "design": {"channel": "4H-SiC", "host": "B", "guest": "Sc", "share": 0.2, "nitrogen": 0}, "what": "one periodic stack of amorphous B₀.₈Sc₀.₂O₁.₅ and 4H-SiC(0001), with two interfaces", "formula": "Sc9B37C120H24O81Si120", "method": "Quenched from the melt with the learned potential PET-MAD, and partly relaxed in r²SCAN with the channel's inner planes held. The barriers use this stack's line-up, HSE06 edges for the channel, and dielectric-dependent PBE0 edges for the vibrating glass. The channel is two mirrored halves, whose backs are capped with hydrogen and face each other across a gap.", "check_against_measurements": {"summary": "Barriers for holes were compared with 18 photoemission values from three groups, mostly of simple oxides on GaN. A change of insulator within one group's values was 0.63 eV off, against 1.03 eV for predicting no change, but among the metal oxides alone it was hardly better than predicting no change. Barriers for electrons failed the same check (1.6 eV off, no better than no change), and oxynitrides, the interface's own dipole and the other properties are unchecked.", "properties": {"barrier for holes": {"bar": "missed, with an error in a change of 0.63 eV, where 0.5 was allowed and predicting no change gives 1.03", "least_change_taken_as_resolved": "0.65 eV"}}, "failed": {"barrier for electrons": "an error in a change of 1.63 eV, against a bar of 0.50 and 1.60 for predicting no change"}}, "known_limit": "Against 12 measured cases on GaN and SiC, ten of this method's conduction edges were within about 0.8 eV, as often high as low. MgO's was about 3 eV too low, and that of an oxide of Al and Ti 1.5 eV too high. So a change in the barrier for electrons between insulators was no better than predicting none.", "caveats": ["By our own rule, a cell is partly crystallised if its cations' strongest Bragg peak is over half a perfect crystal's. Glassy ones have 0.15 to 0.4 of it, and some lie between.", "The hybrid's gaps of these glasses can miss those of real films by about 2 eV either way. Silica's is 9.9 eV against a measured 8.9 (Afanas'ev and Stesmans, 2000), and MgO's barriers on GaN are 2.3 eV for holes and 0.1 for electrons, against a measured 1.2 and 2.8 (Supardan and colleagues, 2019)."], "quench_ps": 13.8, "partly_crystallised": false, "strongest_bragg_peak_of_the_cations": 0.148, "barriers_ev": {"electrons": 2.71, "holes": 2.937}, "r2scan_gap_at_one_k_point_ev": 2.908, "largest_force_left_ev_angstrom": 0.227, "structure_from_learned_potential": {"lattice_angstrom": [[9.228, 5.328, 0.0], [-9.228, 5.328, 0.0], [0.0, 0.0, 45.702]], "sites_fractional": [["Si", 0.9994, 0.5059, 0.6003], ["Si", 0.1599, 0.8354, 0.5998], ["Si", 0.9973, 0.9954, 0.6003], ["Si", 0.1681, 0.3401, 0.6], ["Si", 0.3309, 0.6633, 0.5999], ["Si", 0.3368, 0.1763, 0.5999], ["Si", 0.5016, 0.4999, 0.5981], ["Si", 0.6643, 0.8363, 0.6009], ["Si", 0.4928, 0.0015, 0.6016], ["Si", 0.67, 0.333, 0.5981], ["Si", 0.835, 0.6725, 0.5986], ["Si", 0.8314, 0.1705, 0.599], ["C", 0.1667, 0.6698, 0.5866], ["C", 0.3297, 0.0036, 0.5872], ["C", 0.1645, 0.1691, 0.5878], ["C", 0.3343, 0.5007, 0.585], ["C", 0.4955, 0.835, 0.5877], ["C", 0.5041, 0.3351, 0.5847], ["C", 0.6659, 0.6697, 0.5861], ["C", 0.834, 0.0034, 0.5869], ["C", 0.6622, 0.1631, 0.5853], ["C", 0.8335, 0.5029, 0.5859], ["C", 0.9989, 0.8357, 0.5837], ["C", 1.0, 0.3379, 0.5865], ["Si", 0.1664, 0.6672, 0.5449], ["Si", 0.3327, 0.0007, 0.5452], ["Si", 0.166, 0.1669, 0.5453], ["Si", 0.3334, 0.5001, 0.5442], ["Si", 0.499, 0.8338, 0.5454], ["Si", 0.5008, 0.3334, 0.544], ["Si", 0.6666, 0.6675, 0.5447], ["Si", 0.8336, 0.0004, 0.5451], ["Si", 0.6651, 0.1651, 0.5443], ["Si", 0.8336, 0.5007, 0.5445], ["Si", 0.9999, 0.8339, 0.5438], ["Si", 0.0001, 0.3343, 0.5448], ["C", 0.1667, 0.5, 0.5309], ["C", 0.3333, 0.8333, 0.5309], ["C", 0.1667, 1.0, 0.5309], ["C", 0.3333, 0.3333, 0.5309], ["C", 0.5, 0.6667, 0.5309], ["C", 0.5, 0.1667, 0.5309], ["C", 0.6667, 0.5, 0.5309], ["C", 0.8333, 0.8333, 0.5309], ["C", 0.6667, 1.0, 0.5309], ["C", 0.8333, 0.3333, 0.5309], ["C", 0.0, 0.6667, 0.5309], ["C", 0.0, 0.1667, 0.5309], ["Si", 0.1667, 0.5, 0.4894], ["Si", 0.3333, 0.8333, 0.4894], ["Si", 0.1667, 1.0, 0.4894], ["Si", 0.3333, 0.3333, 0.4894], ["Si", 0.5, 0.6667, 0.4894], ["Si", 0.5, 0.1667, 0.4894], ["Si", 0.6667, 0.5, 0.4894], ["Si", 0.8333, 0.8333, 0.4894], ["Si", 0.6667, 1.0, 0.4894], ["Si", 0.8333, 0.3333, 0.4894], ["Si", 0.0, 0.6667, 0.4894], ["Si", 0.0, 0.1667, 0.4894], ["C", 0.1667, 0.6667, 0.4756], ["C", 0.3333, 0.0, 0.4756], ["C", 0.1667, 0.1667, 0.4756], ["C", 0.3333, 0.5, 0.4756], ["C", 0.5, 0.8333, 0.4756], ["C", 0.5, 0.3333, 0.4756], ["C", 0.6667, 0.6667, 0.4756], ["C", 0.8333, 0.0, 0.4756], ["C", 0.6667, 0.1667, 0.4756], ["C", 0.8333, 0.5, 0.4756], ["C", 0.0, 0.8333, 0.4756], ["C", 0.0, 0.3333, 0.4756], ["Si", 0.1667, 0.6667, 0.4343], ["Si", 0.3333, 0.0, 0.4343], ["Si", 0.1667, 0.1667, 0.4343], ["Si", 0.3333, 0.5, 0.4343], ["Si", 0.5, 0.8333, 0.4343], ["Si", 0.5, 0.3333, 0.4343], ["Si", 0.6667, 0.6667, 0.4343], ["Si", 0.8333, 0.0, 0.4343], ["Si", 0.6667, 0.1667, 0.4343], ["Si", 0.8333, 0.5, 0.4343], ["Si", 0.0, 0.8333, 0.4343], ["Si", 0.0, 0.3333, 0.4343], ["C", 1.0, 0.5, 0.4207], ["C", 0.1667, 0.8333, 0.4207], ["C", 0.0, 0.0, 0.4207], ["C", 0.1667, 0.3333, 0.4207], ["C", 0.3333, 0.6667, 0.4207], ["C", 0.3333, 0.1667, 0.4207], ["C", 0.5, 0.5, 0.4207], ["C", 0.6667, 0.8333, 0.4207], ["C", 0.5, 1.0, 0.4207], ["C", 0.6667, 0.3333, 0.4207], ["C", 0.8333, 0.6667, 0.4207], ["C", 0.8333, 0.1667, 0.4207], ["Si", 1.0, 0.5, 0.3793], ["Si", 0.1667, 0.8333, 0.3793], ["Si", 0.0, 0.0, 0.3793], ["Si", 0.1667, 0.3333, 0.3793], ["Si", 0.3333, 0.6667, 0.3793], ["Si", 0.3333, 0.1667, 0.3793], ["Si", 0.5, 0.5, 0.3793], ["Si", 0.6667, 0.8333, 0.3793], ["Si", 0.5, 1.0, 0.3793], ["Si", 0.6667, 0.3333, 0.3793], ["Si", 0.8333, 0.6667, 0.3793], ["Si", 0.8333, 0.1667, 0.3793], ["C", 0.1667, 0.6667, 0.3655], ["C", 0.3333, 0.0, 0.3655], ["C", 0.1667, 0.1667, 0.3655], ["C", 0.3333, 0.5, 0.3655], ["C", 0.5, 0.8333, 0.3655], ["C", 0.5, 0.3333, 0.3655], ["C", 0.6667, 0.6667, 0.3655], ["C", 0.8333, 0.0, 0.3655], ["C", 0.6667, 0.1667, 0.3655], ["C", 0.8333, 0.5, 0.3655], ["C", 0.0, 0.8333, 0.3655], ["C", 0.0, 0.3333, 0.3655], ["H", 0.1667, 0.6667, 0.342], ["H", 0.3333, 0.0, 0.342], ["H", 0.1667, 0.1667, 0.342], ["H", 0.3333, 0.5, 0.342], ["H", 0.5, 0.8333, 0.342], ["H", 0.5, 0.3333, 0.342], ["H", 0.6667, 0.6667, 0.342], ["H", 0.8333, 0.0, 0.342], ["H", 0.6667, 0.1667, 0.342], ["H", 0.8333, 0.5, 0.342], ["H", 0.0, 0.8333, 0.342], ["H", 0.0, 0.3333, 0.342], ["Si", 0.9989, 0.5003, 0.9992], ["Si", 0.1642, 0.8336, 0.0008], ["Si", 0.9965, 0.9983, 0.9995], ["Si", 0.1606, 0.3335, 0.0001], ["Si", 0.3317, 0.6618, 0.0018], ["Si", 0.3291, 0.1667, 0.0003], ["Si", 0.4949, 0.5029, 0.001], ["Si", 0.6619, 0.8389, 0.9996], ["Si", 0.4983, 0.9983, 0.001], ["Si", 0.6632, 0.3356, 0.999], ["Si", 0.8314, 0.6673, 0.0003], ["Si", 0.8359, 0.1674, 0.9975], ["C", 0.1664, 0.667, 0.0135], ["C", 0.3322, 0.0012, 0.0135], ["C", 0.1634, 0.1668, 0.0136], ["C", 0.329, 0.4968, 0.0152], ["C", 0.4956, 0.8313, 0.0149], ["C", 0.4976, 0.3355, 0.0131], ["C", 0.6644, 0.67, 0.0127], ["C", 0.8303, 0.9997, 0.0135], ["C", 0.6664, 0.1688, 0.012], ["C", 0.8311, 0.5, 0.013], ["C", 0.9975, 0.8323, 0.014], ["C", 0.9964, 0.3341, 0.0139], ["Si", 0.1666, 0.6665, 0.0551], ["Si", 0.3331, 0.0002, 0.0551], ["Si", 0.1659, 0.1668, 0.0549], ["Si", 0.3323, 0.499, 0.0558], ["Si", 0.4995, 0.833, 0.0556], ["Si", 0.4996, 0.3337, 0.0549], ["Si", 0.6666, 0.6679, 0.0548], ["Si", 0.8328, 0.0002, 0.0546], ["Si", 0.6675, 0.1676, 0.0543], ["Si", 0.833, 0.4995, 0.0547], ["Si", 0.9993, 0.8332, 0.0551], ["Si", 0.999, 0.3331, 0.0548], ["C", 0.1667, 0.5, 0.0687], ["C", 0.3333, 0.8333, 0.0687], ["C", 0.1667, 1.0, 0.0687], ["C", 0.3333, 0.3333, 0.0687], ["C", 0.5, 0.6667, 0.0687], ["C", 0.5, 0.1667, 0.0687], ["C", 0.6667, 0.5, 0.0687], ["C", 0.8333, 0.8333, 0.0687], ["C", 0.6667, 1.0, 0.0687], ["C", 0.8333, 0.3333, 0.0687], ["C", 0.0, 0.6667, 0.0687], ["C", 0.0, 0.1667, 0.0687], ["Si", 0.1667, 0.5, 0.1102], ["Si", 0.3333, 0.8333, 0.1102], ["Si", 0.1667, 1.0, 0.1102], ["Si", 0.3333, 0.3333, 0.1102], ["Si", 0.5, 0.6667, 0.1102], ["Si", 0.5, 0.1667, 0.1102], ["Si", 0.6667, 0.5, 0.1102], ["Si", 0.8333, 0.8333, 0.1102], ["Si", 0.6667, 1.0, 0.1102], ["Si", 0.8333, 0.3333, 0.1102], ["Si", 0.0, 0.6667, 0.1102], ["Si", 0.0, 0.1667, 0.1102], ["C", 0.1667, 0.6667, 0.124], ["C", 0.3333, 0.0, 0.124], ["C", 0.1667, 0.1667, 0.124], ["C", 0.3333, 0.5, 0.124], ["C", 0.5, 0.8333, 0.124], ["C", 0.5, 0.3333, 0.124], ["C", 0.6667, 0.6667, 0.124], ["C", 0.8333, 0.0, 0.124], ["C", 0.6667, 0.1667, 0.124], ["C", 0.8333, 0.5, 0.124], ["C", 0.0, 0.8333, 0.124], ["C", 0.0, 0.3333, 0.124], ["Si", 0.1667, 0.6667, 0.1653], ["Si", 0.3333, 0.0, 0.1653], ["Si", 0.1667, 0.1667, 0.1653], ["Si", 0.3333, 0.5, 0.1653], ["Si", 0.5, 0.8333, 0.1653], ["Si", 0.5, 0.3333, 0.1653], ["Si", 0.6667, 0.6667, 0.1653], ["Si", 0.8333, 0.0, 0.1653], ["Si", 0.6667, 0.1667, 0.1653], ["Si", 0.8333, 0.5, 0.1653], ["Si", 0.0, 0.8333, 0.1653], ["Si", 0.0, 0.3333, 0.1653], ["C", 1.0, 0.5, 0.1789], ["C", 0.1667, 0.8333, 0.1789], ["C", 0.0, 0.0, 0.1789], ["C", 0.1667, 0.3333, 0.1789], ["C", 0.3333, 0.6667, 0.1789], ["C", 0.3333, 0.1667, 0.1789], ["C", 0.5, 0.5, 0.1789], ["C", 0.6667, 0.8333, 0.1789], ["C", 0.5, 1.0, 0.1789], ["C", 0.6667, 0.3333, 0.1789], ["C", 0.8333, 0.6667, 0.1789], ["C", 0.8333, 0.1667, 0.1789], ["Si", 1.0, 0.5, 0.2204], ["Si", 0.1667, 0.8333, 0.2204], ["Si", 0.0, 0.0, 0.2204], ["Si", 0.1667, 0.3333, 0.2204], ["Si", 0.3333, 0.6667, 0.2204], ["Si", 0.3333, 0.1667, 0.2204], ["Si", 0.5, 0.5, 0.2204], ["Si", 0.6667, 0.8333, 0.2204], ["Si", 0.5, 1.0, 0.2204], ["Si", 0.6667, 0.3333, 0.2204], ["Si", 0.8333, 0.6667, 0.2204], ["Si", 0.8333, 0.1667, 0.2204], ["C", 0.1667, 0.6667, 0.2342], ["C", 0.3333, 0.0, 0.2342], ["C", 0.1667, 0.1667, 0.2342], ["C", 0.3333, 0.5, 0.2342], ["C", 0.5, 0.8333, 0.2342], ["C", 0.5, 0.3333, 0.2342], ["C", 0.6667, 0.6667, 0.2342], ["C", 0.8333, 0.0, 0.2342], ["C", 0.6667, 0.1667, 0.2342], ["C", 0.8333, 0.5, 0.2342], ["C", 0.0, 0.8333, 0.2342], ["C", 0.0, 0.3333, 0.2342], ["H", 0.1667, 0.6667, 0.2576], ["H", 0.3333, 0.0, 0.2576], ["H", 0.1667, 0.1667, 0.2576], ["H", 0.3333, 0.5, 0.2576], ["H", 0.5, 0.8333, 0.2576], ["H", 0.5, 0.3333, 0.2576], ["H", 0.6667, 0.6667, 0.2576], ["H", 0.8333, 0.0, 0.2576], ["H", 0.6667, 0.1667, 0.2576], ["H", 0.8333, 0.5, 0.2576], ["H", 0.0, 0.8333, 0.2576], ["H", 0.0, 0.3333, 0.2576], ["B", 0.4494, 0.1564, 0.7107], ["O", 0.8012, 0.807, 0.8434], ["O", 0.0184, 0.0752, 0.7235], ["B", 0.7849, 0.6488, 0.9367], ["O", 0.5616, 0.1768, 0.7267], ["O", 0.4049, 0.0691, 0.6849], ["O", 0.9935, 0.439, 0.7792], ["O", 0.4731, 0.0084, 0.6376], ["O", 0.2826, 0.0973, 0.7854], ["B", 0.6548, 0.9996, 0.781], ["O", 0.5049, 0.8117, 0.8642], ["O", 0.8752, 0.1266, 0.8433], ["B", 0.2906, 0.6957, 0.8226], ["B", 0.5446, 0.2865, 0.8457], ["B", 0.6672, 0.4548, 0.805], ["B", 0.407, 0.8589, 0.8609], ["O", 0.2939, 0.3268, 0.8137], ["O", 0.8602, 0.698, 0.6336], ["O", 0.7341, 0.0821, 0.7589], ["B", 0.6072, 0.3868, 0.9388], ["B", 0.8722, 0.3968, 0.7963], ["Sc", 0.7028, 0.1158, 0.7178], ["B", 0.1354, 0.5504, 0.7782], ["O", 0.3022, 0.397, 0.7034], ["O", 0.3208, 0.8232, 0.8368], ["O", 0.6527, 0.3479, 0.9629], ["Sc", 0.7935, 0.8641, 0.6675], ["O", 0.802, 0.2467, 0.8891], ["O", 0.7011, 0.5717, 0.8274], ["O", 0.8237, 0.7604, 0.9177], ["O", 0.4999, 0.5888, 0.8699], ["O", 0.6773, 0.7052, 0.6928], ["O", 0.8185, 0.1874, 0.6348], ["B", 0.3386, 0.2225, 0.9382], ["O", 0.8194, 0.0291, 0.6932], ["O", 0.5203, 0.8883, 0.7185], ["O", 0.3097, 0.6313, 0.6355], ["Sc", 0.1472, 0.5125, 0.9355], ["O", 0.6607, 0.6671, 0.7432], ["B", 0.9349, 0.1215, 0.7099], ["O", 0.1803, 0.2668, 0.7555], ["O", 0.7757, 0.4349, 0.8696], ["O", 0.1285, 0.8309, 0.6349], ["O", 0.5002, 0.9781, 0.9654], ["O", 0.1587, 0.8375, 0.9655], ["O", 0.6831, 0.0238, 0.8098], ["O", 0.4679, 0.3543, 0.6772], ["B", 0.7538, 0.7168, 0.8199], ["O", 0.2154, 0.5648, 0.7542], ["B", 0.7273, 0.6752, 0.7168], ["B", 0.4405, 0.3498, 0.6484], ["B", 0.2164, 0.5017, 0.6488], ["O", 0.9958, 0.4997, 0.8938], ["O", 0.9841, 0.5939, 0.685], ["O", 0.3376, 0.6345, 0.9653], ["O", 0.4981, 0.3513, 0.8649], ["O", 0.2319, 0.2149, 0.9217], ["B", 0.0819, 0.1232, 0.7506], ["O", 0.9888, 0.959, 0.636], ["O", 0.476, 0.3075, 0.9253], ["O", 0.9434, 0.2525, 0.7157], ["Sc", 0.3499, 0.3704, 0.8881], ["B", 0.0415, 0.5452, 0.6648], ["O", 0.2414, 0.7679, 0.9249], ["O", 0.359, 0.2157, 0.635], ["B", 0.3775, 0.853, 0.9112], ["O", 0.3713, 0.2243, 0.7201], ["O", 0.3472, 0.521, 0.9225], ["B", 0.9114, 0.5475, 0.8795], ["Sc", 0.3748, 0.3021, 0.7774], ["B", 0.963, 0.8802, 0.9139], ["B", 0.6706, 0.6347, 0.7711], ["O", 0.3294, 0.1618, 0.9647], ["O", 0.664, 0.8428, 0.6356], ["O", 0.9268, 0.6755, 0.8758], ["O", 0.4822, 0.5143, 0.9647], ["O", 0.0404, 0.0219, 0.7726], ["O", 0.1165, 0.0756, 0.8229], ["Sc", 0.703, 0.5985, 0.8715], ["B", 0.1571, 0.8262, 0.9364], ["O", 0.7436, 0.7455, 0.7911], ["O", 0.6957, 0.5157, 0.9235], ["O", 0.8273, 0.2818, 0.8149], ["O", 0.0848, 0.8696, 0.9188], ["O", 0.6836, 0.3161, 0.634], ["Sc", 0.1537, 0.4071, 0.726], ["B", 0.9974, 0.8224, 0.6449], ["O", 0.5976, 0.1994, 0.8581], ["O", 0.1767, 0.3697, 0.636], ["O", 0.0324, 0.3211, 0.9112], ["O", 0.5962, 0.4899, 0.78], ["B", 0.9333, 0.6858, 0.6921], ["O", 0.4975, 0.4787, 0.6335], ["B", 0.7987, 0.146, 0.8222], ["O", 0.9666, 0.9978, 0.9013], ["B", 0.7219, 0.2863, 0.8723], ["O", 0.6501, 0.1564, 0.6721], ["O", 0.0128, 0.5128, 0.9638], ["O", 0.1448, 0.5092, 0.674], ["B", 0.5477, 0.8961, 0.951], ["O", 0.1827, 0.2391, 0.8613], ["O", 0.7999, 0.4707, 0.7945], ["B", 0.3746, 0.3264, 0.7003], ["B", 0.4557, 0.6712, 0.8554], ["Sc", 0.0138, 0.1548, 0.9387], ["O", 0.4993, 0.8605, 0.9228], ["O", 0.9981, 0.9993, 0.9645], ["B", 0.2073, 0.2261, 0.8325], ["O", 0.189, 0.6455, 0.8016], ["O", 0.8273, 0.6655, 0.9646], ["O", 0.5217, 0.8649, 0.7736], ["O", 0.353, 0.6169, 0.8332], ["B", 0.4994, 0.0728, 0.6649], ["B", 0.3951, 0.5551, 0.9502], ["B", 0.9391, 0.3488, 0.8972], ["O", 0.9728, 0.812, 0.6765], ["B", 0.5107, 0.8631, 0.7452], ["O", 0.3775, 0.9158, 0.8853], ["B", 0.7247, 0.225, 0.6467], ["B", 0.1469, 0.0569, 0.7932], ["O", 0.5596, 0.3146, 0.8162], ["Sc", 0.9577, 0.0173, 0.8567], ["O", 0.8538, 0.1637, 0.9627], ["O", 0.9974, 0.5144, 0.6361], ["O", 0.6336, 0.8475, 0.9637], ["O", 0.1555, 0.3425, 0.9645], ["O", 0.8455, 0.6523, 0.716]]}, "structure_after_r2scan": {"lattice_angstrom": [[9.228, 5.328, 0.0], [-9.228, 5.328, 0.0], [0.0, 0.0, 45.702]], "sites_fractional": [["Si", 0.001, 0.5042, 0.6001], ["Si", 0.1616, 0.8331, 0.5994], ["Si", 0.9988, 0.9939, 0.6005], ["Si", 0.1696, 0.3383, 0.5995], ["Si", 0.3329, 0.6623, 0.5993], ["Si", 0.3368, 0.1739, 0.6], ["Si", 0.5017, 0.4974, 0.5985], ["Si", 0.6644, 0.8341, 0.6008], ["Si", 0.4948, 0.0005, 0.6018], ["Si", 0.6714, 0.3314, 0.5985], ["Si", 0.8352, 0.6708, 0.5987], ["Si", 0.8344, 0.1694, 0.5985], ["C", 0.1682, 0.6684, 0.5863], ["C", 0.3312, 0.0022, 0.5874], ["C", 0.1653, 0.1673, 0.5877], ["C", 0.3362, 0.4995, 0.5848], ["C", 0.497, 0.8344, 0.5876], ["C", 0.505, 0.3332, 0.5851], ["C", 0.666, 0.6675, 0.5863], ["C", 0.8348, 0.0013, 0.587], ["C", 0.664, 0.1622, 0.5854], ["C", 0.8343, 0.5017, 0.5862], ["C", 0.9998, 0.8338, 0.5838], ["C", 0.0017, 0.3368, 0.5862], ["Si", 0.1667, 0.6669, 0.5448], ["Si", 0.333, 0.0005, 0.5452], ["Si", 0.166, 0.1664, 0.5452], ["Si", 0.3339, 0.4999, 0.5441], ["Si", 0.4993, 0.8338, 0.5453], ["Si", 0.5012, 0.3331, 0.5442], ["Si", 0.6664, 0.6668, 0.5448], ["Si", 0.8338, 0.0, 0.5451], ["Si", 0.6652, 0.1649, 0.5444], ["Si", 0.8335, 0.5004, 0.5446], ["Si", 0.9999, 0.8336, 0.5438], ["Si", 0.0005, 0.3342, 0.5447], ["C", 0.1667, 0.5, 0.5309], ["C", 0.3333, 0.8333, 0.5309], ["C", 0.1667, 1.0, 0.5309], ["C", 0.3333, 0.3333, 0.5309], ["C", 0.5, 0.6667, 0.5309], ["C", 0.5, 0.1667, 0.5309], ["C", 0.6667, 0.5, 0.5309], ["C", 0.8333, 0.8333, 0.5309], ["C", 0.6667, 1.0, 0.5309], ["C", 0.8333, 0.3333, 0.5309], ["C", 0.0, 0.6667, 0.5309], ["C", 0.0, 0.1667, 0.5309], ["Si", 0.1667, 0.5, 0.4894], ["Si", 0.3333, 0.8333, 0.4894], ["Si", 0.1667, 1.0, 0.4894], ["Si", 0.3333, 0.3333, 0.4894], ["Si", 0.5, 0.6667, 0.4894], ["Si", 0.5, 0.1667, 0.4894], ["Si", 0.6667, 0.5, 0.4894], ["Si", 0.8333, 0.8333, 0.4894], ["Si", 0.6667, 1.0, 0.4894], ["Si", 0.8333, 0.3333, 0.4894], ["Si", 0.0, 0.6667, 0.4894], ["Si", 0.0, 0.1667, 0.4894], ["C", 0.1667, 0.6667, 0.4756], ["C", 0.3333, 0.0, 0.4756], ["C", 0.1667, 0.1667, 0.4756], ["C", 0.3333, 0.5, 0.4756], ["C", 0.5, 0.8333, 0.4756], ["C", 0.5, 0.3333, 0.4756], ["C", 0.6667, 0.6667, 0.4756], ["C", 0.8333, 0.0, 0.4756], ["C", 0.6667, 0.1667, 0.4756], ["C", 0.8333, 0.5, 0.4756], ["C", 0.0, 0.8333, 0.4756], ["C", 0.0, 0.3333, 0.4756], ["Si", 0.1667, 0.6667, 0.4343], ["Si", 0.3333, 0.0, 0.4343], ["Si", 0.1667, 0.1667, 0.4343], ["Si", 0.3333, 0.5, 0.4343], ["Si", 0.5, 0.8333, 0.4343], ["Si", 0.5, 0.3333, 0.4343], ["Si", 0.6667, 0.6667, 0.4343], ["Si", 0.8333, 0.0, 0.4343], ["Si", 0.6667, 0.1667, 0.4343], ["Si", 0.8333, 0.5, 0.4343], ["Si", 0.0, 0.8333, 0.4343], ["Si", 0.0, 0.3333, 0.4343], ["C", 1.0, 0.5, 0.4207], ["C", 0.1667, 0.8333, 0.4207], ["C", 0.0, 0.0, 0.4207], ["C", 0.1667, 0.3333, 0.4207], ["C", 0.3333, 0.6667, 0.4207], ["C", 0.3333, 0.1667, 0.4207], ["C", 0.5, 0.5, 0.4207], ["C", 0.6667, 0.8333, 0.4207], ["C", 0.5, 1.0, 0.4207], ["C", 0.6667, 0.3333, 0.4207], ["C", 0.8333, 0.6667, 0.4207], ["C", 0.8333, 0.1667, 0.4207], ["Si", 1.0, 0.5, 0.3793], ["Si", 0.1667, 0.8333, 0.3793], ["Si", 0.0, 0.0, 0.3793], ["Si", 0.1667, 0.3333, 0.3793], ["Si", 0.3333, 0.6667, 0.3793], ["Si", 0.3333, 0.1667, 0.3793], ["Si", 0.5, 0.5, 0.3793], ["Si", 0.6667, 0.8333, 0.3793], ["Si", 0.5, 1.0, 0.3793], ["Si", 0.6667, 0.3333, 0.3793], ["Si", 0.8333, 0.6667, 0.3793], ["Si", 0.8333, 0.1667, 0.3793], ["C", 0.1667, 0.6667, 0.3655], ["C", 0.3333, 0.0, 0.3655], ["C", 0.1667, 0.1667, 0.3655], ["C", 0.3333, 0.5, 0.3655], ["C", 0.5, 0.8333, 0.3655], ["C", 0.5, 0.3333, 0.3655], ["C", 0.6667, 0.6667, 0.3655], ["C", 0.8333, 0.0, 0.3655], ["C", 0.6667, 0.1667, 0.3655], ["C", 0.8333, 0.5, 0.3655], ["C", 0.0, 0.8333, 0.3655], ["C", 0.0, 0.3333, 0.3655], ["H", 0.1667, 0.6667, 0.342], ["H", 0.3333, 0.0, 0.342], ["H", 0.1667, 0.1667, 0.342], ["H", 0.3333, 0.5, 0.342], ["H", 0.5, 0.8333, 0.342], ["H", 0.5, 0.3333, 0.342], ["H", 0.6667, 0.6667, 0.342], ["H", 0.8333, 0.0, 0.342], ["H", 0.6667, 0.1667, 0.342], ["H", 0.8333, 0.5, 0.342], ["H", 0.0, 0.8333, 0.342], ["H", 0.0, 0.3333, 0.342], ["Si", 0.001, 0.4995, 0.999], ["Si", 0.1663, 0.8322, 0.0003], ["Si", 0.9985, 0.9958, 1.0], ["Si", 0.1627, 0.3313, 0.0004], ["Si", 0.3336, 0.6613, 0.0015], ["Si", 0.3321, 0.166, 0.0], ["Si", 0.4973, 0.5022, 0.0009], ["Si", 0.6646, 0.8377, 0.9999], ["Si", 0.5012, 0.998, 0.0009], ["Si", 0.6652, 0.3341, 0.9994], ["Si", 0.8332, 0.6665, 0.0007], ["Si", 0.8385, 0.1662, 0.9976], ["C", 0.1681, 0.6662, 0.0132], ["C", 0.3341, 0.0, 0.0131], ["C", 0.1657, 0.1652, 0.0135], ["C", 0.3308, 0.4961, 0.015], ["C", 0.4974, 0.8305, 0.0147], ["C", 0.4993, 0.3348, 0.0131], ["C", 0.6662, 0.6691, 0.0129], ["C", 0.8327, 0.9988, 0.0136], ["C", 0.6687, 0.1679, 0.0121], ["C", 0.833, 0.4992, 0.0129], ["C", 0.9999, 0.8308, 0.0141], ["C", 0.9984, 0.3333, 0.0138], ["Si", 0.1669, 0.6663, 0.0549], ["Si", 0.3333, 0.9999, 0.0549], ["Si", 0.1663, 0.1665, 0.0549], ["Si", 0.3324, 0.4988, 0.0557], ["Si", 0.4994, 0.8326, 0.0555], ["Si", 0.4997, 0.3336, 0.0549], ["Si", 0.6668, 0.6676, 0.0549], ["Si", 0.8331, 0.9999, 0.0547], ["Si", 0.6678, 0.1673, 0.0543], ["Si", 0.8335, 0.4994, 0.0547], ["Si", 0.9999, 0.8329, 0.0552], ["Si", 0.9992, 0.333, 0.0548], ["C", 0.1667, 0.5, 0.0687], ["C", 0.3333, 0.8333, 0.0687], ["C", 0.1667, 1.0, 0.0687], ["C", 0.3333, 0.3333, 0.0687], ["C", 0.5, 0.6667, 0.0687], ["C", 0.5, 0.1667, 0.0687], ["C", 0.6667, 0.5, 0.0687], ["C", 0.8333, 0.8333, 0.0687], ["C", 0.6667, 1.0, 0.0687], ["C", 0.8333, 0.3333, 0.0687], ["C", 0.0, 0.6667, 0.0687], ["C", 0.0, 0.1667, 0.0687], ["Si", 0.1667, 0.5, 0.1102], ["Si", 0.3333, 0.8333, 0.1102], ["Si", 0.1667, 1.0, 0.1102], ["Si", 0.3333, 0.3333, 0.1102], ["Si", 0.5, 0.6667, 0.1102], ["Si", 0.5, 0.1667, 0.1102], ["Si", 0.6667, 0.5, 0.1102], ["Si", 0.8333, 0.8333, 0.1102], ["Si", 0.6667, 1.0, 0.1102], ["Si", 0.8333, 0.3333, 0.1102], ["Si", 0.0, 0.6667, 0.1102], ["Si", 0.0, 0.1667, 0.1102], ["C", 0.1667, 0.6667, 0.124], ["C", 0.3333, 0.0, 0.124], ["C", 0.1667, 0.1667, 0.124], ["C", 0.3333, 0.5, 0.124], ["C", 0.5, 0.8333, 0.124], ["C", 0.5, 0.3333, 0.124], ["C", 0.6667, 0.6667, 0.124], ["C", 0.8333, 0.0, 0.124], ["C", 0.6667, 0.1667, 0.124], ["C", 0.8333, 0.5, 0.124], ["C", 0.0, 0.8333, 0.124], ["C", 0.0, 0.3333, 0.124], ["Si", 0.1667, 0.6667, 0.1653], ["Si", 0.3333, 0.0, 0.1653], ["Si", 0.1667, 0.1667, 0.1653], ["Si", 0.3333, 0.5, 0.1653], ["Si", 0.5, 0.8333, 0.1653], ["Si", 0.5, 0.3333, 0.1653], ["Si", 0.6667, 0.6667, 0.1653], ["Si", 0.8333, 0.0, 0.1653], ["Si", 0.6667, 0.1667, 0.1653], ["Si", 0.8333, 0.5, 0.1653], ["Si", 0.0, 0.8333, 0.1653], ["Si", 0.0, 0.3333, 0.1653], ["C", 1.0, 0.5, 0.1789], ["C", 0.1667, 0.8333, 0.1789], ["C", 0.0, 0.0, 0.1789], ["C", 0.1667, 0.3333, 0.1789], ["C", 0.3333, 0.6667, 0.1789], ["C", 0.3333, 0.1667, 0.1789], ["C", 0.5, 0.5, 0.1789], ["C", 0.6667, 0.8333, 0.1789], ["C", 0.5, 1.0, 0.1789], ["C", 0.6667, 0.3333, 0.1789], ["C", 0.8333, 0.6667, 0.1789], ["C", 0.8333, 0.1667, 0.1789], ["Si", 1.0, 0.5, 0.2204], ["Si", 0.1667, 0.8333, 0.2204], ["Si", 0.0, 0.0, 0.2204], ["Si", 0.1667, 0.3333, 0.2204], ["Si", 0.3333, 0.6667, 0.2204], ["Si", 0.3333, 0.1667, 0.2204], ["Si", 0.5, 0.5, 0.2204], ["Si", 0.6667, 0.8333, 0.2204], ["Si", 0.5, 1.0, 0.2204], ["Si", 0.6667, 0.3333, 0.2204], ["Si", 0.8333, 0.6667, 0.2204], ["Si", 0.8333, 0.1667, 0.2204], ["C", 0.1667, 0.6667, 0.2342], ["C", 0.3333, 0.0, 0.2342], ["C", 0.1667, 0.1667, 0.2342], ["C", 0.3333, 0.5, 0.2342], ["C", 0.5, 0.8333, 0.2342], ["C", 0.5, 0.3333, 0.2342], ["C", 0.6667, 0.6667, 0.2342], ["C", 0.8333, 0.0, 0.2342], ["C", 0.6667, 0.1667, 0.2342], ["C", 0.8333, 0.5, 0.2342], ["C", 0.0, 0.8333, 0.2342], ["C", 0.0, 0.3333, 0.2342], ["H", 0.1667, 0.6667, 0.2576], ["H", 0.3333, 0.0, 0.2576], ["H", 0.1667, 0.1667, 0.2576], ["H", 0.3333, 0.5, 0.2576], ["H", 0.5, 0.8333, 0.2576], ["H", 0.5, 0.3333, 0.2576], ["H", 0.6667, 0.6667, 0.2576], ["H", 0.8333, 0.0, 0.2576], ["H", 0.6667, 0.1667, 0.2576], ["H", 0.8333, 0.5, 0.2576], ["H", 0.0, 0.8333, 0.2576], ["H", 0.0, 0.3333, 0.2576], ["B", 0.4792, 0.1553, 0.713], ["O", 0.8254, 0.7944, 0.8441], ["O", 0.0135, 0.0156, 0.7262], ["B", 0.8008, 0.6442, 0.9369], ["O", 0.5845, 0.1554, 0.7285], ["O", 0.4246, 0.0758, 0.6866], ["O", 0.9751, 0.3634, 0.7863], ["O", 0.479, 0.0092, 0.6382], ["O", 0.3083, 0.0702, 0.7899], ["B", 0.6367, 0.9225, 0.7751], ["O", 0.5307, 0.7691, 0.8658], ["O", 0.8499, 0.082, 0.8356], ["B", 0.2723, 0.5891, 0.8369], ["B", 0.5277, 0.2519, 0.8469], ["B", 0.6793, 0.436, 0.8082], ["B", 0.4269, 0.8079, 0.8601], ["O", 0.2982, 0.3054, 0.8125], ["O", 0.8584, 0.6981, 0.6341], ["O", 0.7287, 0.0134, 0.7552], ["B", 0.6169, 0.3834, 0.9389], ["B", 0.8446, 0.3315, 0.7985], ["Sc", 0.7202, 0.0905, 0.7162], ["B", 0.1196, 0.4595, 0.7915], ["O", 0.3293, 0.3998, 0.7148], ["O", 0.3264, 0.7354, 0.8386], ["O", 0.6576, 0.3431, 0.9634], ["Sc", 0.7867, 0.8337, 0.6658], ["O", 0.8318, 0.241, 0.8836], ["O", 0.7138, 0.5563, 0.8299], ["O", 0.8492, 0.7523, 0.9161], ["O", 0.5427, 0.5565, 0.8784], ["O", 0.6795, 0.682, 0.6938], ["O", 0.8269, 0.1876, 0.6344], ["B", 0.3487, 0.2218, 0.9377], ["O", 0.8357, 0.0033, 0.6929], ["O", 0.5301, 0.8683, 0.7104], ["O", 0.3152, 0.6305, 0.6348], ["Sc", 0.1487, 0.4909, 0.9368], ["O", 0.6731, 0.6472, 0.7446], ["B", 0.945, 0.0784, 0.7123], ["O", 0.1831, 0.2038, 0.7579], ["O", 0.7979, 0.4354, 0.8716], ["O", 0.1297, 0.8258, 0.6346], ["O", 0.5097, 0.9812, 0.9652], ["O", 0.16, 0.8302, 0.9649], ["O", 0.6498, 0.9389, 0.8045], ["O", 0.4521, 0.3469, 0.678], ["B", 0.7708, 0.6994, 0.821], ["O", 0.2133, 0.4968, 0.7693], ["B", 0.7375, 0.6605, 0.7177], ["B", 0.4333, 0.3436, 0.6489], ["B", 0.2224, 0.5, 0.6477], ["O", 0.0255, 0.4899, 0.8919], ["O", 0.9952, 0.5919, 0.6848], ["O", 0.3399, 0.6332, 0.9647], ["O", 0.4281, 0.2566, 0.8634], ["O", 0.2392, 0.209, 0.9211], ["B", 0.088, 0.0603, 0.7521], ["O", 0.9921, 0.9564, 0.6362], ["O", 0.4866, 0.3065, 0.9251], ["O", 0.9607, 0.2112, 0.7202], ["Sc", 0.3345, 0.3454, 0.8854], ["B", 0.0494, 0.5418, 0.6642], ["O", 0.2859, 0.8194, 0.9244], ["O", 0.3568, 0.2104, 0.6353], ["B", 0.4125, 0.8728, 0.9086], ["O", 0.4185, 0.2373, 0.724], ["O", 0.3509, 0.5202, 0.9223], ["B", 0.9429, 0.5421, 0.8789], ["Sc", 0.3977, 0.2724, 0.7796], ["B", 0.9811, 0.8851, 0.9134], ["B", 0.6891, 0.6156, 0.7722], ["O", 0.3351, 0.1611, 0.9644], ["O", 0.6609, 0.8352, 0.6356], ["O", 0.9734, 0.6753, 0.8753], ["O", 0.4871, 0.5149, 0.9645], ["O", 0.0658, 0.9584, 0.7729], ["O", 0.1239, 0.0523, 0.822], ["Sc", 0.7579, 0.6184, 0.8742], ["B", 0.1846, 0.8497, 0.936], ["O", 0.7627, 0.727, 0.7923], ["O", 0.7148, 0.5106, 0.9239], ["O", 0.7487, 0.1917, 0.8058], ["O", 0.1097, 0.8924, 0.9185], ["O", 0.6872, 0.312, 0.6345], ["Sc", 0.1589, 0.3605, 0.7366], ["B", 0.0024, 0.822, 0.6449], ["O", 0.6148, 0.1999, 0.8594], ["O", 0.1825, 0.3675, 0.6354], ["O", 0.0505, 0.3058, 0.9095], ["O", 0.6217, 0.4723, 0.7814], ["B", 0.9449, 0.6827, 0.6921], ["O", 0.4962, 0.4736, 0.6341], ["B", 0.7547, 0.0733, 0.8154], ["O", 0.9669, 0.9927, 0.9008], ["B", 0.7437, 0.286, 0.8711], ["O", 0.6635, 0.1517, 0.6722], ["O", 0.0156, 0.5069, 0.9634], ["O", 0.1518, 0.5061, 0.6727], ["B", 0.5645, 0.9062, 0.9508], ["O", 0.1587, 0.2191, 0.8577], ["O", 0.8107, 0.4375, 0.8019], ["B", 0.3957, 0.3295, 0.7053], ["B", 0.4761, 0.6234, 0.8669], ["Sc", 0.0143, 0.1438, 0.9393], ["O", 0.5351, 0.8872, 0.9213], ["O", 0.0011, 0.9926, 0.9648], ["B", 0.2057, 0.2041, 0.8305], ["O", 0.1589, 0.5039, 0.8201], ["O", 0.8308, 0.6689, 0.965], ["O", 0.5092, 0.7955, 0.7638], ["O", 0.3343, 0.5305, 0.8563], ["B", 0.512, 0.0724, 0.6655], ["B", 0.4014, 0.5563, 0.9498], ["B", 0.9653, 0.3386, 0.8939], ["O", 0.9787, 0.8072, 0.6766], ["B", 0.5146, 0.8213, 0.7358], ["O", 0.4074, 0.8942, 0.8791], ["B", 0.7329, 0.2231, 0.6465], ["B", 0.1676, 0.0201, 0.7948], ["O", 0.5565, 0.3014, 0.8181], ["Sc", 0.9619, 0.0156, 0.8551], ["O", 0.8583, 0.1607, 0.9627], ["O", 0.9992, 0.5115, 0.6359], ["O", 0.6408, 0.8481, 0.9639], ["O", 0.1575, 0.3352, 0.9645], ["O", 0.861, 0.6481, 0.7167]]}, "definitions": "The barrier for holes is the channel's valence edge less the insulator's, and that for electrons is the insulator's conduction edge less the channel's. By our own rule, the glass's valence edge passes over one filled level for every 20 anions, which in oxides usually puts it 0.2 to 0.7 eV under the highest, and with nitrogen can put it further. Its conduction edge passes over up to as many empty levels that are spread over fewer than ten atoms.", "run_times": ["r²SCAN and HSE06 on the channel's crystal (8 atoms): 8 s on 16 vCPUs (Intel Xeon).", "melt, quench and vibrations of the glass with PET-MAD, 6 runs (125 atoms): 2,431 to 2,560 s each on 4 vCPUs (AMD EPYC).", "r²SCAN relaxation of the glass in the DFT code, 6 runs (125 atoms): 290 to 943 s each on 16 vCPUs (AMD EPYC).", "levels of the glass in the DFT code, once with HSE06 and twice with dielectric-dependent PBE0, 6 runs (125 atoms): 259 to 428 s each on 16 vCPUs (AMD EPYC, Intel Xeon).", "melt and quench of the insulator on the channel with PET-MAD, 10 runs (295 atoms): 760 to 7,579 s each on 16 vCPUs (AMD EPYC, Intel Xeon).", "r²SCAN relaxation of the stack in the DFT code, 10 runs (391 atoms): 190 to 588 s each on 16 vCPUs (AMD EPYC, Intel Xeon)."]}